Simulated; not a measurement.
{"material": "amorphous Si₆₂H₂₂B₁₆ at 1.981 g/cm³", "family": "covalent amorphous films", "design": {"base": "Si", "second": "B", "second_percent": 16, "third": "H", "third_percent": 22, "fourth": null, "fourth_percent": 0, "packing": 89}, "nominal_atomic_percent": {"B": 16.0, "H": 22.0, "Si": 62.0}, "method": "One cell of this glass, which learned potentials quenched from the melt and DFT then relaxed. One cell's values scatter about the glass's. Springs hindered gas molecules from forming while it was hot, and where there is Si they also hinder any O from bonding to C or H. The density is an input. So fast a quench leaves far more dangling bonds than a real film has, and the composition may really crystallise or unmix. VASP then calculated the cells in r²SCAN+rVV10 at one k-point, without spin. A learned potential proposes how the ions follow a strain or a field, and directions in which it slides are pinned. That can leave one cell's modulus a fifth too high. The moduli are Voigt's averages, an upper bound. Neighbours are counted within 0.4 Å of the sum of their covalent radii but not across four-membered rings, and their means are over the atoms other than hydrogen. The mean bond length averages each kind of bond's median, and leaves out bonds to hydrogen. The formation energy is from the elements' crystals and molecules, with no correction. The electrons' responses are plain r²SCAN's. The spectrum is of independent electrons on a finer mesh, with the empty bands raised by HSE06's shift. The index is at 633 nm, from ε∞ in a finite field, with that spectrum's dispersion.", "check_against_measurements": {"summary": "Against measurements on deposited films, at their measured densities, this method's mean error, and its root-mean-square error in a change, were: Young's modulus 15% high and 31% (9 cases, and 4 with no value); index 31% high and 76% (10 cases, and 7 with no value); dielectric constant κ 4% low and 23% (13 cases, and 1 with no value). Over amorphous materials of all sorts, they were 1% high and 2% for 50 bond lengths, and 1% high and 13% for 53 coordination numbers. The index did no better than predicting no change. No formation energy or thermal conductivity was compared.", "properties": {"Young's modulus": {"bar": "missed, with an error in a change of 31%, against a bar of 22% and 143% for predicting no change", "least_change_taken_as_resolved": "37%"}, "dielectric constant κ": {"bar": "missed, with an error in a change of 23%, against a bar of 15% and 40% for predicting no change", "least_change_taken_as_resolved": "27%"}, "mean bond length": {"bar": "missed, with an error in a change of 2.7% among films, against a bar of 2% and 22% for predicting no change", "least_change_taken_as_resolved": "4%"}, "mean coordination number": {"bar": "missed, with an error in a change of 13% (15% among films), against a bar of 10% and 69% for predicting no change", "least_change_taken_as_resolved": "17%"}}, "failed": {"refractive index": "an error in a change of 76%, against a bar of 3.5% and 18% for predicting no change"}}, "atoms_in_the_cell": {"B": 19, "H": 27, "Si": 75}, "density_g_per_cm3": 1.981, "youngs_modulus_gpa": 83.644, "mean_coordination": 4.16, "mean_bond_length_angstrom": 2.244, "formation_energy_ev_per_atom": 0.247, "pressure_gpa": -0.807, "bulk_modulus_gpa": 55.674, "shear_modulus_gpa": 33.468, "hse06_gap_between_levels_at_gamma_ev": 0.516, "failures": ["It gave no response to a field. Its ε∞ was very uneven or far too large, as a level in the gap can make it, and is left out."], "structure_from_the_learned_potential": {"cubic_cell_side_angstrom": 12.516, "positions_angstrom": {"B": [[5.413, 6.073, 3.335], [4.683, 1.189, 5.728], [6.577, 6.514, 10.798], [3.896, 3.673, 2.638], [12.281, 2.972, 12.449], [2.346, 8.052, 12.106], [5.573, 3.411, 2.288], [10.673, 3.689, 12.367], [2.246, 4.524, 10.204], [3.865, 5.452, 2.928], [7.647, 3.876, 6.569], [10.69, 10.785, 1.22], [0.712, 4.845, 4.796], [6.517, 4.711, 2.968], [5.025, 4.393, 3.712], [12.322, 9.811, 5.674], [11.04, 12.159, 0.204], [10.736, 10.896, 2.921], [8.326, 0.442, 7.796]], "H": [[1.618, 4.966, 7.468], [5.417, 8.666, 8.142], [3.142, 2.858, 3.068], [5.492, 8.528, 5.273], [4.205, 10.739, 7.427], [6.855, 6.818, 6.26], [4.68, 2.379, 5.62], [6.908, 2.942, 6.703], [1.796, 5.636, 10.197], [2.664, 10.602, 10.82], [7.09, 4.887, 6.275], [11.449, 4.358, 9.532], [5.968, 6.898, 9.835], [1.826, 4.39, 4.726], [5.169, 0.805, 6.763], [5.609, 6.717, 4.316], [6.609, 10.487, 7.16], [5.006, 4.054, 4.844], [2.692, 4.128, 9.157], [2.829, 5.538, 3.672], [7.133, 0.422, 7.68], [7.499, 4.508, 3.607], [1.543, 8.376, 7.536], [3.428, 7.037, 5.325], [8.742, 1.577, 7.908], [2.358, 8.119, 10.912], [4.521, 11.562, 9.354]], "Si": [[6.767, 9.271, 8.004], [6.185, 1.204, 10.93], [10.986, 9.195, 10.552], [4.08, 8.657, 0.45], [11.12, 6.961, 9.91], [9.18, 10.501, 4.217], [0.352, 4.661, 6.75], [5.634, 1.453, 2.075], [6.797, 10.969, 3.645], [9.34, 8.21, 4.87], [1.076, 3.053, 10.931], [3.86, 0.508, 0.818], [9.891, 9.242, 0.138], [3.405, 10.678, 6.173], [1.725, 10.316, 2.431], [3.967, 1.828, 11.415], [10.728, 3.138, 9.026], [7.437, 10.236, 10.033], [5.939, 0.611, 4.24], [11.567, 7.955, 5.683], [5.553, 11.526, 10.432], [7.398, 0.516, 0.425], [7.957, 7.684, 6.739], [0.572, 11.281, 8.482], [1.452, 0.87, 7.764], [6.218, 7.602, 12.46], [7.642, 9.412, 12.248], [9.321, 0.035, 6.032], [7.028, 4.309, 0.992], [9.871, 4.639, 3.372], [6.865, 6.56, 1.981], [1.238, 0.312, 4.081], [0.485, 6.773, 4.223], [8.109, 1.402, 4.373], [8.951, 11.918, 9.425], [12.024, 1.775, 3.579], [3.767, 4.158, 11.498], [11.499, 6.44, 7.598], [1.578, 6.414, 0.468], [2.132, 1.128, 10.082], [8.598, 3.943, 8.333], [9.698, 2.544, 11.052], [0.952, 9.025, 0.682], [3.106, 4.745, 1.122], [8.457, 5.964, 10.366], [4.973, 9.732, 4.57], [6.713, 10.95, 1.221], [0.707, 4.268, 1.128], [9.058, 3.39, 5.221], [9.274, 3.593, 1.343], [1.818, 0.101, 1.809], [2.797, 7.169, 3.992], [9.224, 6.294, 8.143], [10.804, 1.843, 5.593], [12.505, 7.255, 1.966], [12.441, 1.078, 0.673], [10.343, 5.596, 11.761], [3.65, 8.994, 2.781], [10.79, 10.686, 8.757], [10.686, 10.609, 6.424], [8.74, 1.468, 2.117], [9.504, 0.307, 11.556], [10.661, 0.233, 2.206], [12.239, 2.452, 7.351], [2.838, 0.411, 5.827], [9.002, 6.805, 2.942], [4.681, 10.943, 0.05], [1.37, 9.722, 6.899], [10.356, 7.178, 1.066], [1.467, 11.474, 10.642], [12.492, 10.728, 3.941], [6.119, 4.649, 11.348], [12.188, 4.137, 3.277], [12.248, 10.613, 12.0], [7.507, 3.065, 10.276]]}}, "structure_relaxed_by_dft": {"cubic_cell_side_angstrom": 12.516, "positions_angstrom": {"B": [[5.406, 6.074, 3.399], [4.685, 1.221, 5.71], [6.561, 6.46, 10.835], [3.819, 3.685, 2.829], [12.267, 3.063, 12.512], [2.386, 8.073, 11.993], [5.509, 3.371, 2.424], [10.622, 3.689, 12.338], [2.235, 4.592, 10.242], [3.847, 5.48, 3.024], [7.799, 3.937, 6.647], [10.642, 10.734, 1.238], [0.727, 4.873, 4.878], [6.492, 4.689, 3.026], [5.009, 4.405, 3.832], [12.317, 9.832, 5.649], [11.078, 12.122, 0.205], [10.662, 10.899, 2.934], [8.333, 0.471, 7.815]], "H": [[1.446, 4.804, 7.631], [5.359, 8.693, 8.12], [3.021, 2.908, 3.258], [5.609, 8.685, 5.15], [4.197, 10.765, 7.366], [6.736, 6.807, 6.241], [4.799, 2.399, 5.896], [7.091, 2.99, 6.896], [1.856, 5.731, 10.156], [2.715, 10.741, 10.75], [7.194, 4.915, 6.322], [12.037, 3.669, 9.761], [5.921, 6.805, 9.871], [1.87, 4.479, 4.837], [5.27, 0.565, 6.559], [5.625, 6.699, 4.393], [6.62, 10.539, 7.21], [5.046, 4.05, 4.962], [2.676, 4.137, 9.201], [2.783, 5.629, 3.692], [7.145, 0.638, 7.738], [7.485, 4.44, 3.644], [1.585, 8.341, 7.443], [3.465, 7.156, 5.408], [8.94, 1.543, 7.929], [2.448, 8.122, 10.798], [4.552, 11.464, 9.236]], "Si": [[6.726, 9.27, 7.993], [6.136, 1.163, 10.805], [11.016, 9.194, 10.535], [4.098, 8.645, 0.435], [11.189, 6.958, 9.887], [9.07, 10.589, 4.168], [0.24, 4.584, 6.785], [5.554, 1.45, 1.864], [6.726, 11.104, 3.49], [9.24, 8.276, 4.85], [0.848, 3.214, 10.812], [3.762, 0.46, 0.693], [9.894, 9.222, 0.101], [3.392, 10.721, 6.111], [1.648, 10.227, 2.4], [3.916, 1.826, 11.319], [10.765, 2.855, 9.07], [7.434, 10.154, 10.035], [5.886, 0.781, 4.159], [11.492, 8.004, 5.64], [5.55, 11.464, 10.345], [7.323, 0.574, 0.372], [7.849, 7.675, 6.693], [0.62, 11.273, 8.421], [1.444, 0.883, 7.708], [6.202, 7.535, 12.495], [7.633, 9.355, 12.27], [9.167, 12.437, 5.984], [7.007, 4.245, 1.052], [9.913, 4.651, 3.407], [6.859, 6.519, 2.038], [1.224, 0.329, 4.074], [0.503, 6.783, 4.275], [8.098, 1.474, 4.303], [8.915, 11.875, 9.426], [12.03, 1.783, 3.509], [3.767, 4.153, 11.508], [11.438, 6.429, 7.556], [1.856, 6.459, 0.479], [1.99, 1.267, 10.033], [8.723, 4.01, 8.474], [9.65, 2.472, 11.094], [0.982, 9.002, 0.573], [3.124, 4.635, 1.189], [8.488, 6.117, 10.373], [4.947, 9.846, 4.484], [6.686, 10.981, 1.107], [0.71, 4.355, 1.215], [9.095, 3.381, 5.231], [9.285, 3.636, 1.361], [1.786, 0.033, 1.807], [2.79, 7.283, 4.09], [9.177, 6.374, 8.136], [10.735, 1.705, 5.493], [0.083, 6.993, 1.924], [12.419, 1.145, 0.764], [10.352, 5.592, 11.716], [3.617, 9.018, 2.749], [10.829, 10.721, 8.808], [10.775, 10.69, 6.486], [8.752, 1.485, 2.044], [9.541, 0.234, 11.55], [10.637, 0.197, 2.179], [12.142, 2.324, 7.254], [2.839, 0.455, 5.788], [9.048, 6.81, 2.941], [4.658, 10.922, 12.473], [1.398, 9.699, 6.837], [10.406, 7.17, 1.014], [1.475, 11.551, 10.578], [12.478, 10.779, 3.918], [6.101, 4.597, 11.399], [12.212, 4.135, 3.38], [12.291, 10.641, 11.917], [7.497, 3.041, 10.292]]}}, "run_times": ["melt and quenches on learned NEPs in LAMMPS, and an anneal on PET-MAD-S 1.6, 6 runs (116 to 121 atoms): 2,674 to 2,885 s each on 4 vCPUs (Intel Xeon).", "r²SCAN+rVV10 relaxation in VASP, 6 runs (116 to 121 atoms): 628 to 1,470 s each on 16 vCPUs (AMD EPYC, Intel Xeon).", "r²SCAN response to a field in VASP, 2 runs (121 atoms): 993 to 2,422 s each on 16 vCPUs (AMD EPYC, Intel Xeon).", "r²SCAN+rVV10 force constants in VASP, 2 runs (121 atoms): 473 to 879 s each on 16 vCPUs (AMD EPYC).", "r²SCAN+rVV10 elastic constants in VASP, 6 runs (116 to 121 atoms): 670 to 1,490 s each on 16 vCPUs (AMD EPYC, Intel Xeon).", "HSE06 levels in VASP, 4 runs (116 to 121 atoms): 56 to 124 s each on 16 vCPUs (AMD EPYC).", "r²SCAN optical spectrum in VASP, 4 runs (116 to 121 atoms): 281 to 433 s each on 16 vCPUs (AMD EPYC, Intel Xeon).", "r²SCAN response to a field in VASP, with no result, 2 runs: 56 to 85 s each on 16 vCPUs (AMD EPYC)."]}